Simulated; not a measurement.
{"formula": "NbAsO4", "space_group": "Pna2_1", "property": "band gap under pressure", "method": {"name": "r²SCAN, from cells of slightly less and more volume with the shape and atoms relaxed, at 0 K", "program": "dft", "known_error": "In our tests of r²SCAN on nine mostly stiff crystals without moments, the gap's dE/d ln V was on average 1.0 eV from the measured one and its dE/dP 7 meV per GPa, though a soft crystal's error per GPa can be many times that."}, "notes": ["The remaining notes are on the crystal's structure and ground state.", "In a wide-gap oxide of Ti, V, Nb, Ta, Mo or W, the gap in r²SCAN is typically 0 to 15% below the measured edge of absorption, by our tests."], "caution": "Some of these results are doubtful; see the notes after them.", "structure": {"cell": {"a": 5.477, "b": 4.931, "c": 11.917}, "sites": [["Nb", "4a", 0.1024, 0.0183, 0], ["As", "4a", 0.0766, 0.4097, 0.2519], ["O", "4a", 0.0895, 0.708, 0.4363], ["O", "4a", 0.1422, 0.2236, 0.5329], ["O", "4a", 0.1388, 0.8235, 0.8294], ["O", "4a", 0.1524, 0.1652, 0.1487]], "relaxed_in": "r²SCAN", "starting_structure": "a calculated one from the Materials Project"}, "values": {"gap_slope_with_pressure_meV_per_GPa": null, "gap_slope_with_log_volume_eV": null, "least_direct_gap_slope_with_log_volume_eV": null, "hydrostatic_bulk_modulus_GPa": 64.6}, "ground_state": {"method": "r²SCAN", "program": "dft", "energy_above_hull_meV_per_atom": 32, "band_gap_eV": 3.27, "magnetic_order": "none"}, "notes_on_the_results": {"notes": ["With 2% less and more volume (steps of 0.02 in ln V), and the shape and atoms relaxed, the pressure changes by +1.34 and −1.25 GPa, which is a bulk modulus of 64.6 GPa. Each 1% of volume changes a by 0.27%, b by 0.46% and c by 0.27%.", "The r²SCAN gap changes by +15 meV when squeezed and by −50 meV when stretched. Those make no single slope. The squeezed side alone gives a dE/d ln V of −0.73 eV and the stretched side −2.48, and neither counts as a result.", "The least direct gap changes by +52 meV when squeezed and by −62 meV when stretched. Those make no single slope. The squeezed side alone gives a dE/d ln V of −2.62 eV and the stretched side −3.11, and neither counts as a result.", "The remaining notes are on the crystal's structure and ground state.", "Another structure of this formula, one built by analogy with a form of BiNbO₄, in space group P-1, lies 13 meV per atom below the crystal."]}, "run_times": {"this_property": ["r²SCAN relaxation in a fixed cell, 6 runs (24 atoms, 120 k-points): from 51 s (5 steps) to 1.9 min (8 steps) on 16 vCPUs (Intel Xeon), summing to 7.3 min.", "r²SCAN single point with band energies, 3 runs (24 atoms): from 6 s (36 k-points, bands at 33 k-points) to 21 s (32 k-points, bands at 34 k-points) on 16 vCPUs, summing to 33 s.", "Together these used 2.1 vCPU-hours."]}}